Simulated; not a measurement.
{"formula": "AuAsS", "space_group": "Pca2_1", "property": "point defect", "of": {"defect": "Cl on S's site"}, "method": {"name": "r²SCAN+rVV10 supercell at one k-point, searched from several starting structures in PBEsol, corrected for its size, and set against HSE06's band edges", "program": "VASP 6.6.1, with our DFT code for the band edges and the permittivity, and pydefect 0.10.1 for the correction", "known_error": "Twenty donors' levels were 0.15 eV from measured ones on average, but the seven deeper than 0.1 eV were 0.4 off and the worst 1.4; formation energies were 0.5 eV off for Schottky and Frenkel pairs, nearly all in halides, and a like calculation of neutral oxygen vacancies was 0.8 eV off."}, "notes": ["Charges from +1 to −3 were calculated, in a supercell of 48 atoms whose images lie 11.3 Å apart. There, at one mean-value k-point, away from Γ, VASP relaxed 20 defect structures with PBEsol, and then, with r²SCAN+rVV10, the best at each charge that the defect held. A relaxation stops, often at its first step in the second functional, once it is predicted to gain under 4 meV more in the first or 8 meV in the second, and that gain is counted. One that runs out of steps may have up to 50 meV left. The size correction (after Kumagai and Oba) uses a static permittivity of 9 to 21 by axis.", "Cl₂ is taken as no richer than at 1000 K and 1 bar, and all else is at 0 K."], "caution": "Some of these results are doubtful; see the notes after them.", "structure": {"cell": {"a": 7.948, "b": 5.825, "c": 5.666}, "sites": [["Au", "4a", 0.0016, 0.2494, 0], ["As", "4a", 0.0988, 0.1393, 0.4011], ["S", "4a", 0.0871, 0.6406, 0.1033]], "relaxed_in": "r²SCAN+rVV10", "starting_structure": "a calculated one from the Alexandria database"}, "values": {"host_band_gap_eV": 0.84, "stable_charges": [1, 0, -1], "transition_levels": [{"charges": "+1/0", "above_valence_band_eV": 0.52, "below_conduction_band_eV": 0.32}, {"charges": "0/-1", "above_valence_band_eV": 0.6, "below_conduction_band_eV": 0.24}], "formation_energy_with_fermi_level_at_valence_band_top_eV": {"+1": 0.97, "0": 1.49, "-1": 2.1, "-2": 3.35, "-3": 4.43}, "formation_energy_with_fermi_level_in_mid_gap_eV": 1.39, "growth_for_these_energies": {"favours_the_defect": "most", "chemical_potentials_from_elements_at_0_K_eV": {"Cl": -1.2, "S": -0.29}, "in_equilibrium_with": ["the phases into which the crystal would decompose, in its place", "elemental Au", "Cl₂ gas at 1000 K and 1 bar", "solid As₄S₄ from the Materials Project", "solid Au₂As₃ (structure by analogy)"]}, "unpaired_electrons": {"+1": 0, "0": 1, "-1": 0}, "capture_of_a_carrier": {"charge_before": 0, "captures": "hole", "zero_phonon_line_eV": 0.52, "relaxation_energy_eV": 0.4, "mean_phonon_energy_meV": 11, "huang_rhys_factor": 35.0, "classical_barrier_to_nonradiative_capture_eV": 0.01, "emission_peak_if_radiative_eV": null, "emission_width_at_300_K_eV": null}}, "ground_state": {"method": "r²SCAN+rVV10", "program": "our DFT code", "energy_above_hull_meV_per_atom": 5, "magnetic_order": "none"}, "notes_on_the_results": {"notes": ["Aligned by the mean electrostatic potential, HSE06's valence-band top lies 0.20 eV below r²SCAN+rVV10's, and its conduction-band bottom 0.14 eV above r²SCAN+rVV10's, whose gap is 0.51 eV with the supercell's settings. These values leave out spin–orbit coupling, which hardly changes the ground state's gap. Unless it is said below, a deep level stays put while those edges move, so its depth changes by that edge's shift.", "At a charge of +1, it has 1 As at 2.36 Å and 2 Au at 2.55 to 2.61 Å, where S had 1 As at 2.27 Å and 2 Au at 2.44 Å. At a charge of 0, with one unpaired electron and 58% of the atoms' spin on one As, it has 2 Au at 2.50 Å and 1 As at 3.01 Å, where S had 1 As at 2.27 Å and 2 Au at 2.44 Å, and lies 0.3 Å off the site. At a charge of −1, it has 1 As at 2.30 Å and 1 Au at 2.56 Å, where S had 1 As at 2.27 Å and 2 Au at 2.44 Å (of which 1 Au is now 3.37 Å away), and lies 0.6 Å off the site, and 2 Au atoms have moved 0.7 to 0.8 Å off their sites.", "At a charge of −3 it or the atoms near it can rearrange, but the best such structure that was found misses being stable by 0.65 eV where it comes nearest: it has 1 As at 2.26 Å, where S had 1 As at 2.27 Å and 2 Au at 2.44 Å (of which 2 Au are now 3.24 to 3.48 Å away), and lies 0.9 Å off the site, and one As atom has moved 1.2 Å towards the defect's site.", "These energies put the crystal 5 meV per atom above its competing phases of other formulas, which is within the functional's error, so it is taken as level with them, which narrows the chemical potentials' range or fixes them.", "At a charge of 0 the defect can capture a hole from the valence-band top, which frees 0.52 eV. The atoms then move, by 5.7 amu^½ Å in mass-weighted distance, and give 0.40 eV to phonons, so the emission peaks at 0.12 eV. By the forces that set off that motion, the phonons' mean energy is 11 meV, and so the Huang–Rhys factor is 35. That makes the band 0.16 eV wide at half its height in the cold, and 0.34 eV at 300 K. The two states' parabolas cross 0.01 eV up, which is the classical barrier to capture without light. Any error in HSE06's gap passes into these energies. Stiff modes rule the phonons' mean energy, so the Huang–Rhys factor is a lower bound. By these energies so much of what the capture frees goes to phonons that it would hardly give light, so its peak and width are only for information. In our tests in GaN, this method's emission peaks were 0.15 to 0.9 eV too low.", "At a charge of −3 at least one starting structure didn't settle, or rearranged the whole cell, and is left out.", "The charge 0 is stable by only 0.04 eV, which is within this method's error, so it may not be stable at all. Only the nearest neighbours are listed, so longer bonds may be left out.", "The remaining notes are on the crystal's structure and ground state.", "At its size, the gap in r²SCAN+rVV10 is typically 20 to 40% too narrow, by our tests, and can be under half the real one."]}, "run_times": {"this_property": ["Our DFT code, r²SCAN single point, 2 runs (12 atoms): 13 s (36 k-points) and 23 s (150 k-points) on 4 vCPUs (AMD EPYC).", "Our DFT code, r²SCAN single point with band energies (12 atoms, 96 k-points, bands at 116 k-points): 12 s on 16 vCPUs (AMD EPYC).", "Our DFT code, r²SCAN single point with band energies, 6 runs (12 atoms): from 18 s (96 k-points, bands at 10 k-points) to 25 s (96 k-points, bands at 22 k-points) on 4 vCPUs (AMD EPYC), summing to 2.0 min.", "Our DFT code, HSE06 single point with band energies (12 atoms, 64 k-points, bands at 4 k-points): 2.4 min on 16 vCPUs (AMD EPYC).", "Our DFT code, r²SCAN DFPT Γ-point phonons, permittivity and Born charges with their ground state (12 atoms, 96 k-points, further k-points of its own for the field's response): 2.0 min on 16 vCPUs (AMD EPYC).", "pydefect, finite-size charge corrections, 23 runs: 2 to 3 s each on 4 vCPUs, summing to 47 s.", "Its runs, timed or not, include those on the perfect crystal, and any on an element, but not those behind its hull of competing phases."]}}